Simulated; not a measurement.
{"formula": "U2PtCu3Si4", "space_group": "P-4m2", "property": "relaxed structure and formation energy", "method": {"name": "r²SCAN", "program": "dft", "known_error": "On compounds of Pa to Cm in our tests, with or without rVV10, it missed over 50 measured formation enthalpies by 0.07 to 0.08 eV per atom and 147 volumes by 2.2% on average. Its competing phases and elements may have used any of our builds. Put on one zero, their energies agreed within 0.13 meV per atom in nine of ten, but about one magnetic run in fifty ended in another state."}, "notes": ["A learned potential took the relaxation's first steps, and DFT finished it. No distortion of lower symmetry was looked for, except any that an order of spins or orbitals brings, so the crystal may be unstable against one.", "The values with spin–orbit coupling rest on a further run, with no atom moved and the spins started along c. All the others leave it out. With Pa to Cm we haven't tested the coupling's effect on the formation energy against measurement, and it can differ much between functionals and between programs.", "The hull is built from a list of measured and predicted phases of these elements, in the same method. Most of those were relaxed by a learned potential and then loosely by DFT, which in a few left the potential's cell as it was.", "In our tests the cohesive energies of 22 transition metals missed by 0.4 eV per atom on average, and a compound carries its elements' errors in proportion.", "In our tests the cohesive energies of Th to Cm missed by up to 1 eV per atom.", "The states at the Fermi level are averaged over about 0.1 eV.", "A label such as Cu1 counts that element's sites, in the structure's order.", "Our list of phases has no other structure of this formula, so none was compared.", "A partly filled 5f shell has several states in r²SCAN, and a calculation can end in one that is up to 0.1 eV per atom above the lowest, with another gap and another ranking of the magnetic orders. In our tests, r²SCAN's volumes for metals with moments on uranium ran from 4% too small to 7% too large.", "The moments on uranium are the spins alone, without the orbital moment, which opposes the spin and is usually as large or larger. The real moments on uranium, and their order, may be quite different, and in many such metals they vanish.", "Uranium has no stable isotope, so this crystal is radioactive.", "DFT can miss strong correlation in the 5f bands of uranium, so the real states at the Fermi level may be quite different.", "r²SCAN can give a metal moments that are too large, or that the real one lacks, and can choose the wrong order."], "structure": {"cell": {"a": 4.007, "c": 10.123}, "sites": [["U", "2g", 0, 0.5, 0.2547], ["Pt", "1a", 0, 0, 0], ["Cu", "1b", 0.5, 0.5, 0], ["Cu", "1c", 0.5, 0.5, 0.5], ["Cu", "1d", 0, 0, 0.5], ["Si", "2g", 0, 0.5, 0.6308], ["Si", "2g", 0, 0.5, 0.8654]], "relaxed_in": "r²SCAN", "before_relaxation": {"source": "a guess, made by putting other elements into another crystal's structure, and relaxing or resizing it with learned potentials", "space_group": "P-4m2", "cell": {"a": 3.993, "c": 10.193}, "sites": [["U", "2g", 0, 0.5, 0.255], ["Pt", "1a", 0, 0, 0], ["Cu", "1b", 0.5, 0.5, 0], ["Cu", "1c", 0.5, 0.5, 0.5], ["Cu", "1d", 0, 0, 0.5], ["Si", "2g", 0, 0.5, 0.6302], ["Si", "2g", 0, 0.5, 0.8649]]}}, "values": {"formation_energy_eV_per_atom": -0.567, "energy_above_hull_meV_per_atom": 4, "cohesive_energy_eV_per_atom": 5.26, "band_gap_eV": 0.0, "states_at_fermi_level_per_eV_per_atom": 0.39, "unenhanced_sommerfeld_coefficient_mJ_per_K2_per_mol_of_atoms": 0.92, "density_g_per_cm3": 9.95, "volume_Å3_per_atom": 16.25, "magnetic_order": "antiferromagnetic", "kind_of_order_is_decided_in_this_method": true, "net_moment_μB_per_formula_unit": 0.0, "formation_energy_with_spin_orbit_eV_per_atom": -0.563, "band_gap_with_spin_orbit_eV": 0.0, "states_at_fermi_level_with_spin_orbit_per_eV_per_atom": 0.45, "dimensions_of_bonding": 3, "is_polar": false, "nearest_neighbours_Å": {"Si–Si": 2.38, "Cu–Si": 2.4, "Pt–Si": 2.42, "U–Si": 3.06}, "neighbours": {"U": "8 Si (4 at 3.06 and 4 at 3.08 Å), 6 Cu (4 at 3.19 and 2 at 3.26 Å) and 2 Pt at 3.26 Å", "Pt": "4 Si at 2.42 Å, 4 Cu at 2.83 Å and 4 U at 3.26 Å", "Cu1": "4 Si at 2.42 Å, 4 Pt at 2.83 Å and 4 U at 3.26 Å", "Cu2 and Cu3": "4 Si at 2.40 Å, 4 Cu at 2.83 Å and 4 U at 3.19 Å", "Si1": "1 Si at 2.38 Å, 4 Cu at 2.40 Å and 4 U at 3.06 Å", "Si2": "1 Si at 2.38 Å, 2 Pt at 2.42 Å, 2 Cu at 2.42 Å and 4 U at 3.08 Å"}, "lowest_mixture_of_other_formulas": [{"formula": "UCu2Si2", "space_group": "I4/mmm", "share_of_atoms": 0.667, "formation_energy_eV_per_atom": -0.431, "structure_is_from": "the Materials Project"}, {"formula": "U2Pt3CuSi4", "space_group": "P-4m2", "share_of_atoms": 0.333, "formation_energy_eV_per_atom": -0.852, "structure_is_from": "Alexandria"}], "energy_above_that_mixture_meV_per_atom": 4}, "notes_on_the_results": {"notes": ["The formation energy is relative to α-U, fcc Pt, fcc Cu and diamond Si.", "The relaxed crystal is itself among the listed phases, one built by analogy with a form of U₂NiCu₃Si₄."]}, "run_times": {"relaxation_and_ground_state": ["The learned potential PET-OMat, first guess at the structure, which DFT may not use (10 atoms): 7 s on 4 vCPUs (Intel Xeon).", "r²SCAN single point, 6 runs (spin-polarised): from 37 s (10 atoms, 64 k-points) to 3.3 min (20 atoms, 98 k-points, light settings) on 4 vCPUs (Intel Xeon), summing to 14 min.", "r²SCAN single point, 6 runs (spin-polarised): from 78 s (10 atoms, 576 k-points) to 11 min (20 atoms, 288 k-points) on 16 vCPUs (Intel Xeon), summing to 24 min.", "r²SCAN relaxation, 5 runs (spin-polarised): from 2.2 min (10 atoms, 256 k-points, 7 steps) to 23 min (20 atoms, 128 k-points, 4 steps) on 16 vCPUs (Intel Xeon), summing to 46 min.", "r²SCAN relaxation (20 atoms, 280 k-points, spin-polarised, 2 steps): 15 min on 32 vCPUs (Intel Xeon).", "r²SCAN single point (10 atoms, 196 k-points, light settings): 26 s on 4 vCPUs (Intel Xeon).", "r²SCAN single point, 4 runs (spin-polarised): from 47 s (20 atoms, 108 k-points, light settings) to 2.6 min (40 atoms, 144 k-points) on 16 vCPUs (Intel Xeon), summing to 6.7 min.", "r²SCAN relaxation, with its SCF unconverged, 2 runs (20 atoms, spin-polarised): 6.9 min (280 k-points) and 8.4 min (128 k-points) on 16 vCPUs.", "r²SCAN single point with band energies (40 atoms, 144 k-points, bands at 58 k-points, spin-polarised): 5.1 min on 16 vCPUs (Intel Xeon).", "r²SCAN single point with density of states (40 atoms, 32 k-points, 256-point k-mesh for the density of states, spin-polarised): 2.6 min on 16 vCPUs (Intel Xeon).", "r²SCAN+SOC single point with density of states (40 atoms, 32 k-points, 256-point k-mesh for the density of states): 15 min on 16 vCPUs (Intel Xeon).", "Together these used 40 vCPU-hours."]}}